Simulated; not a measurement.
{"formula": "MgSiP2", "space_group": "Pna2_1", "property": "point defect", "of": {"defect": "Tb on Mg's site"}, "method": {"name": "r²SCAN supercell at one k-point, searched from several starting structures in PBEsol, corrected for its size, and set against HSE06's band edges, with the 4f electrons of Tb held in the core, as many as Tb³⁺ has", "program": "VASP 6.6.1, with our DFT code for the band edges and the permittivity, and pydefect 0.10.1 for the correction", "known_error": "This sort of defect wasn't checked systematically, but donors' levels deeper than 0.1 eV were 0.4 eV from measured ones on average, and anion vacancies' 0.6 eV; any level at which the 4f shell of Tb gains or loses an electron is missing, and so is any charge that needs one; formation energies were 0.5 eV off for Schottky and Frenkel pairs, nearly all in halides, and a like calculation of neutral oxygen vacancies was 0.8 eV off."}, "notes": ["Charges from +1 to −3 were calculated, in a supercell of 64 atoms whose images lie 12.2 Å apart. There, at one mean-value k-point, away from Γ, VASP relaxed 21 defect structures with PBEsol, and then, with r²SCAN, the best at each charge that the defect held. A relaxation stops, often at its first step in the second functional, once it is predicted to gain under 4 meV more in the first or 8 meV in the second, and that gain is counted. One that runs out of steps may have up to 50 meV left. The size correction (after Kumagai and Oba) uses a static permittivity of 9.7 to 10.4 by axis.", "The remaining notes are on the crystal's structure and ground state.", "The gap in r²SCAN is typically 20 to 30% too narrow, by our tests."], "caution": "Some of these results are doubtful; see the notes after them.", "values": {"host_band_gap_eV": 2.54, "stable_charges": [1, 0, -1], "transition_levels": [{"charges": "+1/0", "above_valence_band_eV": 2.16, "below_conduction_band_eV": 0.38}, {"charges": "0/-1", "above_valence_band_eV": 2.47, "below_conduction_band_eV": 0.07}], "formation_energy_with_fermi_level_at_valence_band_top_eV": {"+1": 0.14, "0": 2.3, "-1": 4.77, "-2": 7.59, "-3": 10.82}, "formation_energy_with_fermi_level_in_mid_gap_eV": 1.41, "growth_for_these_energies": {"favours_the_defect": "most", "chemical_potentials_from_elements_at_0_K_eV": {"Tb": -3.38, "Mg": -1.37}, "in_equilibrium_with": ["solid SiP from the Materials Project", "solid TbP from the Materials Project"]}, "unpaired_electrons_outside_4f_shells": {"+1": 0, "0": 1, "-1": null}}, "structure": {"cell": {"a": 6.574, "b": 8.04, "c": 6.349}, "sites": [["Mg", "4a", 0.0881, 0.1205, 0], ["Si", "4a", 0.0694, 0.626, 0.0038], ["P", "4a", 0.0524, 0.6072, 0.3593], ["P", "4a", 0.1029, 0.1458, 0.3997]], "relaxed_in": "r²SCAN", "starting_structure": "a calculated one from the Alexandria database"}, "ground_state": {"method": "r²SCAN", "program": "our DFT code", "energy_above_hull_meV_per_atom": 0, "magnetic_order": "none"}, "notes_on_the_results": {"notes": ["Aligned by the mean electrostatic potential, HSE06's valence-band top lies 0.31 eV below r²SCAN's, and its conduction-band bottom 0.10 eV above r²SCAN's, whose gap is 2.13 eV with the supercell's settings. Unless it is said below, a deep level stays put while those edges move, so its depth changes by that edge's shift.", "At a charge of 0 the electron has a wide orbital made of the band's own states, so that electron's energy is counted from the conduction-band bottom, and moves with it from r²SCAN to HSE06.", "At a charge of +1, it has 5 P at 2.70 to 3.09 Å, where Mg had 4 P at 2.53 to 2.56 Å, and lies 0.5 Å off the site. At a charge of 0, with one unpaired electron and 45% of the atoms' spin on one Tb, it has 5 P at 2.68 to 3.10 Å, where Mg had 4 P at 2.53 to 2.56 Å, and lies 0.5 Å off the site. At a charge of −1, it has 5 P at 2.66 to 3.12 Å and 1 Si at 2.94 Å, where Mg had 4 P at 2.53 to 2.56 Å, and lies 0.8 Å off the site, and one P atom has moved 0.8 Å away from the defect's site.", "The following capture's numbers are only for information, and aren't settled, since a carrier has a wide orbital, which so small a cell confines. At a charge of 0 the defect can capture a hole from the valence-band top, which frees 2.16 eV. The atoms then move, by 0.8 amu^½ Å in mass-weighted distance, and give 0.09 eV to phonons, so the emission peaks at 2.07 eV. Of that relaxation, 0.05 eV is the correction for the cell's size, mostly for the ions' polarisation beyond it. The motion and its forces are only those within the cell. They relax too little within the cell for the phonons' energy to be told from noise, but by a classical estimate the band is 0.16 eV wide at half its height at 300 K. As it came, that energy is 40 meV, for a Huang–Rhys factor of 2.2, which is only for information. The two states' parabolas cross 12.1 eV up, which is the classical barrier to capture without light. Any error in HSE06's gap passes into these energies.", "The spin isn't settled, since with two unpaired electrons the charge of −1 lies only about 0.11 eV higher than with none. The 4f electrons of Tb are held in the core, so any band edge, level or trapping that they would bring is left out. At a charge of −1 the extra electrons spread widely from each of the search's usual starting structures that settled in PBEsol, whose conduction band lies too low. So four distorted starting structures were relaxed again at a k-point where that band lies 0.34 eV higher. The lowest structure that kept those electrons localised was relaxed in r²SCAN at the usual k-point, and kept them there too.", "At a charge of −2 and −3, where it isn't stable, the last carriers may be the band's own, which only so small a cell holds near the defect. The level (0/−1) lies so near the conduction-band bottom that the charge −1 may not be stable. Each charge's spin was chosen at a k-point that splits degenerate levels, and in PBEsol unless another came close there, so a higher one may be the true one. Only the nearest neighbours are listed, so longer bonds may be left out. HSE06 often makes so wide a gap too narrow, by a few tenths of an eV or, in the widest, by over 2 eV, so levels may lie further from one edge or both than is given, and one just inside the true gap may be missed. The edges' error also passes into the formation energies of charged states, and of those with a shallow or localised carrier.", "Another form of this crystal is 2 meV per atom lower, so this one may be unstable to a distortion that this supercell can't hold."]}, "run_times": {"this_property": ["Our DFT code, r²SCAN single point (16 atoms, 36 k-points): 12 s on 4 vCPUs (AMD EPYC).", "Our DFT code, HSE06 single point with band energies (16 atoms, 36 k-points, bands at 6 k-points): 2.0 min on 16 vCPUs (AMD EPYC).", "Our DFT code, r²SCAN single point with band energies (16 atoms, 64 k-points, bands at 4 k-points): 15 s on 4 vCPUs (AMD EPYC).", "Our DFT code, r²SCAN DFPT Γ-point phonons, permittivity and Born charges with their ground state (16 atoms, 48 k-points, 180-point k-mesh for the density and further k-points of its own for the field's response): 90 s on 16 vCPUs (AMD EPYC).", "pydefect, finite-size charge corrections, 27 runs: 2 to 3 s each on 4 vCPUs, summing to 56 s.", "Its runs, timed or not, include those on the perfect crystal, and any on an element, but not those behind its hull of competing phases."]}}